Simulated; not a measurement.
{"formula": "Ag5(BF4)F4", "space_group": "I-4", "property": "Raman spectrum", "method": {"name": "harmonic modes at Γ, from force constants, Born charges and Raman tensors by perturbation theory in r²SCAN, with Placzek's formula for a powder's areas at 532 nm and 300 K, off resonance", "program": "The DFT code, with our own scripts for the modes, their symmetries and their areas", "known_error": "In our tests on 40 insulators, half of 110 measured Raman lines were met within 1.4%, and nine in ten within 7%; the line of largest area was the one that is measured strongest in 8 of 10 crystals (whose spectra we took from memory), and no efficiency was set against a measured one."}, "notes": ["Strongest means of largest area. Widths aren't calculated, and a narrow line may stand taller.", "Only a few kinds of bond are examined in naming a mode's motion, so it may also stretch others.", "Stability away from Γ wasn't calculated.", "The remaining notes are on the crystal's structure and ground state.", "r²SCAN puts Cu's and Ag's filled d levels too high, so such a compound's gap is typically 1 to 2 eV too narrow, and can close."], "caution": "Some of these results are doubtful; see the notes after them.", "structure": {"cell": {"a": 6.913, "c": 8.587}, "sites": [["Ag", "2a", 0, 0, 0], ["Ag", "8g", 0.1287, 0.2877, 0.608], ["B", "2c", 0, 0.5, 0.25], ["F", "8g", 0.0031, 0.6673, 0.3414], ["F", "8g", 0.1268, 0.2832, 0.8854]], "relaxed_in": "r²SCAN", "starting_structure": "a calculated one from the Alexandria database"}, "values": {"lines_allowed_by_symmetry": 29, "strongest_line_cm-1": 212, "strongest_line_percent_of_area": 25, "strongest_line_efficiency_1e-9_per_cm_per_sr": 38, "total_efficiency_1e-9_per_cm_per_sr": 160, "lines": [{"frequency_cm-1": 21, "symmetry": "B", "area_percent_of_strongest": null, "kinetic_energy_and_motion": "Ag 94%"}, {"frequency_cm-1": 32, "symmetry": "E", "area_percent_of_strongest": null, "kinetic_energy_and_motion": "Ag 68%, F 30%"}, {"frequency_cm-1": 39, "symmetry": "A", "area_percent_of_strongest": null, "kinetic_energy_and_motion": "Ag 82%, F 18%"}, {"frequency_cm-1": 46, "symmetry": "B", "area_percent_of_strongest": null, "kinetic_energy_and_motion": "Ag 94%"}, {"frequency_cm-1": 52, "symmetry": "A", "area_percent_of_strongest": 11, "kinetic_energy_and_motion": "Ag 88%"}, {"frequency_cm-1": 56, "symmetry": "E", "area_percent_of_strongest": 25, "kinetic_energy_and_motion": "Ag 81%, F 19%"}, {"frequency_cm-1": 72, "symmetry": "E", "area_percent_of_strongest": 42, "kinetic_energy_and_motion": "F 61%, Ag 36%"}, {"frequency_cm-1": 72, "symmetry": "A", "area_percent_of_strongest": 48, "kinetic_energy_and_motion": "Ag 90%"}, {"frequency_cm-1": 88, "symmetry": "B", "area_percent_of_strongest": 7, "kinetic_energy_and_motion": "Ag 89%"}, {"frequency_cm-1": 99, "symmetry": "E", "area_percent_of_strongest": 88, "kinetic_energy_and_motion": "Ag 78%, F 20%"}, {"frequency_cm-1": 126, "symmetry": "B", "area_percent_of_strongest": 21, "kinetic_energy_and_motion": "F 90%; stretches Ag–F"}, {"frequency_cm-1": 147, "symmetry": "E", "area_percent_of_strongest": "<1", "kinetic_energy_and_motion": "F 71%, Ag 28%; stretches Ag–F"}, {"frequency_cm-1": 168, "symmetry": "A", "area_percent_of_strongest": "<1", "kinetic_energy_and_motion": "F 83%, Ag 17%; turns BF₄ groups"}, {"frequency_cm-1": 179, "symmetry": "A", "area_percent_of_strongest": 22, "kinetic_energy_and_motion": "F 85%; stretches Ag–F"}, {"frequency_cm-1": 181, "symmetry": "B", "area_percent_of_strongest": 1, "kinetic_energy_and_motion": "F 70%, Ag 28%; stretches Ag–F"}, {"frequency_cm-1": 188, "symmetry": "E", "area_percent_of_strongest": 2, "kinetic_energy_and_motion": "F 86%; stretches Ag–F"}, {"frequency_cm-1": 205, "symmetry": "B", "area_percent_of_strongest": 7, "kinetic_energy_and_motion": "F 93%; stretches Ag–F"}, {"frequency_cm-1": 208, "symmetry": "E", "area_percent_of_strongest": 6, "kinetic_energy_and_motion": "F 87%; stretches Ag–F"}, {"frequency_cm-1": 212, "symmetry": "A", "area_percent_of_strongest": 100, "kinetic_energy_and_motion": "F 96%; stretches Ag–F"}, {"frequency_cm-1": 239, "symmetry": "B", "area_percent_of_strongest": "<1", "kinetic_energy_and_motion": "F 93%; stretches Ag–F"}, {"frequency_cm-1": 267, "symmetry": "E", "area_percent_of_strongest": 4, "kinetic_energy_and_motion": "F 92%; stretches Ag–F"}, {"frequency_cm-1": 277, "symmetry": "A", "area_percent_of_strongest": 6, "kinetic_energy_and_motion": "F 97%; stretches Ag–F"}, {"frequency_cm-1": 350, "symmetry": "A", "area_percent_of_strongest": "<1", "kinetic_energy_and_motion": "F 99%; bends BF₄ groups"}, {"frequency_cm-1": 390, "symmetry": "B", "area_percent_of_strongest": "<1", "kinetic_energy_and_motion": "F 100%; bends BF₄ groups"}, {"frequency_cm-1": 501, "symmetry": "B", "area_percent_of_strongest": 1, "kinetic_energy_and_motion": "F 92%; bends BF₄ groups"}, {"frequency_cm-1": 535, "symmetry": "E", "area_percent_of_strongest": 4, "kinetic_energy_and_motion": "F 92%; bends BF₄ groups"}, {"frequency_cm-1": 784, "symmetry": "A", "area_percent_of_strongest": 5, "kinetic_energy_and_motion": "F 100%; stretches B–F symmetrically"}, {"frequency_cm-1": 1029, "symmetry": "B", "area_percent_of_strongest": 1, "kinetic_energy_and_motion": "B 81%, F 19%; stretches B–F antisymmetrically"}, {"frequency_cm-1": 1046, "symmetry": "E", "area_percent_of_strongest": 4, "kinetic_energy_and_motion": "B 80%, F 20%; stretches B–F antisymmetrically"}], "optical_modes_by_where_symmetry_allows_them": {"Raman": "9A", "Raman and infrared": "10B + 10E"}, "mean_electronic_permittivity": 3.05}, "ground_state": {"method": "r²SCAN", "program": "dft", "energy_above_hull_meV_per_atom": 88, "magnetic_order": "none"}, "notes_on_the_results": {"notes": ["Its lines under 50 cm⁻¹ aren't counted among the strongest, in the shares or in the efficiencies. They lie close to the laser's own line, and their areas go nearly as the inverse square of an unsure frequency. As calculated, and in percent of the strongest line above 50 cm⁻¹, those areas are 487 at 21, 202 at 32, 132 at 39 and 12 at 46 cm⁻¹.", "The line at 99 cm⁻¹ is 88% as strong as the strongest, so a small error could make them change places.", "In the vibration at 212 cm⁻¹, with the largest move of an atom taken as 0.1 Å, the first-order changes of length include −0.07 to +0.11 Å for Ag–F (2.36 to 2.60 Å long, and changing most at 2.42).", "For the three strongest lines above 50 cm⁻¹, the sites with at least 15% of the kinetic energy are: F2 (79%) and F1 (17%) in the A line at 212 cm⁻¹; Ag2 (59%) and Ag1 (20%) in the E line at 99 cm⁻¹; Ag2 (90%) in the A line at 72 cm⁻¹. An element's sites are numbered in the structure's order.", "With a least direct gap of only 1.19 eV in r²SCAN, the Raman strengths are rough, and in our test a gap of 1.2 eV gave ZnO the wrong strongest line. They grow fast as a gap narrows, so any error in the gap shows in them, and a laser of 2.33 eV that is near the real gap, or above it, gives other strengths, by resonance.", "Polar modes are given at their transverse frequencies, with only the Raman area that is scattered within about 15 cm⁻¹ of those. Their longitudinal and oblique waves scatter at other frequencies, up to 1073 cm⁻¹, and are left out of the lines, the total and the shares.", "The remaining notes are on the crystal's structure and ground state.", "In a separate calculation of its elastic constants at 0 K, a strain lowered the structure's energy, so it came out mechanically unstable. These values are for it undistorted."]}, "run_times": {"this_property": ["r²SCAN DFPT Γ-point phonons, permittivity and Born charges with their ground state (14 atoms, 5×5×5 k-mesh, further k-points of its own for the field's response): 81 s on 16 vCPUs (AMD EPYC).", "r²SCAN DFPT Raman tensors and χ⁽²⁾ with their ground state (14 atoms, 4×4×4 k-mesh, 5×5×5 k-mesh for the density and further k-points of its own for the field's response): 4.4 min on 16 vCPUs (Intel Xeon).", "Together these used 93 vCPU-minutes."]}}